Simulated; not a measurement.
{"series": "The Al vacancy on Al3Li (L12)", "what_changes": "the face", "about": "These values are gathered from the members' own records, and the series may have further members that aren't given here. A pair of members is compared in the methods that have both. The methods disagree on it if two put it in opposite orders, each by more than any stated margin, and it's otherwise too close to tell if one is within that margin. Signs are counted likewise. A percentage is null where the mean size is within the margin. Agreement between methods doesn't show that they're right.", "quantities": [{"quantity": "its migration barrier in the easiest direction, in eV", "methods_and_checks": ["Plane-wave DFT, on the structures of each member's meta-GGA, which began from a learned potential's search. PBEsol and RPBE are single points. A migration barrier is the highest saddle of the lowest route found on which the defect advances without end, over the lowest form that has the same atoms, which needn't lie on that route. The faces are bare and relaxed, and are ideal cuts unless a note says otherwise. A plane's energy here is the mean of an ideal cut's two sides, so a single face of another plane can be lower. This method missed its lab check. The main method differed from 11 measured barriers of a metal's own adatom, on faces of Al, Cu, Ir, Rh and W, by 22% on average (9 too high), and gave no value for 1 more. Our limit for passing is 20%. Vacancies, formation energies and compounds' faces are unchecked."], "members": [{"member": "(100)", "note": "Its cell has 80 sites. Its face's top atoms have shifted, to a form that DFT puts under the ideal cut. In r²SCAN the Al vacancy on (100) forms for under 0.15 eV, so in equilibrium this face wouldn't stay in this form.", "r²SCAN": 0.68, "PBEsol": 0.58, "RPBE": 0.58}, {"member": "(110)", "note": "Its cell has 84 sites. Its face's top atoms have shifted, to a form that DFT puts under the ideal cut. In r²SCAN the Al vacancy on (110) forms for under 0.15 eV, so in equilibrium this face wouldn't stay in this form. In r²SCAN the Li adatom on (110) forms for under 0.15 eV, so in equilibrium this face wouldn't stay in this form.", "r²SCAN": 0.85, "PBEsol": 0.87, "RPBE": 0.79}, {"member": "(111)", "note": "Its cell has 60 sites. In r²SCAN the Al vacancy on (111) rests at 0 K as Al vacancy, Li on Al's site and Al on Li's site, which is 0.05 eV lower, and its barrier counts from there. From the route's own lowest form its barrier is 0.59 eV in r²SCAN. Its face's top atoms have shifted, to a form that DFT puts under the ideal cut. On the potential it also had a lower form that was too wide, deep or tangled to be followed. In r²SCAN the Li adatom on (111) forms for under 0.15 eV, so in equilibrium this face wouldn't stay in this form.", "r²SCAN": 0.64, "PBEsol": 0.59, "RPBE": 0.55}], "agreement": {"margin": 0.05, "all methods": {"on_each_member's_sign": {"agree": 3, "disagree": 0}, "on_each_pair's_order": {"agree": 2, "disagree": 0, "too_close_to_tell": 1}}, "PBEsol against r²SCAN": {"on_each_member's_sign": {"agree": 3, "disagree": 0}, "on_each_pair's_order": {"agree": 2, "disagree": 0, "too_close_to_tell": 1}, "mean_difference": -0.0433, "mean_absolute_difference_as_percent_of_the_mean_size": 7.8, "mean_absolute_difference_in_changes_between_members_as_percent_of_their_mean_size": 57.1}, "RPBE against r²SCAN": {"on_each_member's_sign": {"agree": 3, "disagree": 0}, "on_each_pair's_order": {"agree": 2, "disagree": 0, "too_close_to_tell": 1}, "mean_difference": -0.0833, "mean_absolute_difference_as_percent_of_the_mean_size": 11.5, "mean_absolute_difference_in_changes_between_members_as_percent_of_their_mean_size": 19.0}}}]}